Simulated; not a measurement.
{"property": "formation energy and charge levels of a defect in a 2D semiconductor or insulator", "host": "monolayer phosphorene (black phosphorus)", "formula": "P", "defect": "Zr on a site of P", "symbol": "Zr_P", "series": ["Atoms on a site of P, in monolayer phosphorene, with what is put in changing", "Monolayers with Zr on the site of an atom, with the host changing"], "method": "Plane-wave PAW DFT in our DFT code, on a free-standing monolayer that repeats only in its plane, with no symmetry and no vibrations. r²SCAN+rVV10 made 79 rough relaxations in a cell of 48 sites at one k-point, from different sites, remade bonds, random moves and net spins, and from the lowest neutral shapes among 120 relaxations in a learned potential. The search had no starts from the learned potential PET-MAD. In 3,051 other cases its starts gave a neutral form over 0.1 eV (4% of a typical gap) below the other first starts' in 1.0%, and such a form of another defect in 2.4%. That test covered only neutral states. r²SCAN+rVV10 relaxed the lowest few at each charge in the main cell of 144 sites at Γ, and HSE06, which has no dispersion here, relaxed the lowest few of those, and each charge's shape at the next. r²SCAN+rVV10 also tried HSE06's lowest. rev-vdW-DF2 relaxed only r²SCAN+rVV10's lowest, or failing that HSE06's. Each of these three functionals has its own lattice, which is held. Forces were brought under 0.025 eV/Å. The charges from −2 to +2 were tried. The screened hybrid is a single point on HSE06's structure. It is r²SCAN with a share of exact exchange that follows the sheet's calculated screening, from 7% at short range to 100% at long range. Spin–orbit coupling is only in the values that name it, which are single points with any moment along the normal. Each listed charge's lowest state in the main cell was tested by our DFT code's search for lower electronic states. A charged cell is corrected to a lone defect by our own form of the dielectric-slab correction (after Komsa and others, Phys. Rev. X 4, 031044), with r²SCAN+rVV10's static polarisabilities and the far atoms' potentials.", "lab_check_and_known_error": "This kind missed its lab check for levels, sites and ionisation energies, and passed it for the type of doping. The levels were measured by tunnelling in Mo and W dichalcogenides on substrates, while these sheets are free, and are themselves uncertain by 0.1 to 0.35 eV. With spin–orbit shifts added, HSE06's one-electron levels missed 21 measured depths by 0.30 eV on average (14% of the gap, against a mark of 10%), mostly by being shallower, and ordered 87% of clearly different pairs rightly. Its charge transition levels missed 12 by 0.29 eV (15%), the screened hybrid's by 0.27 (14%), and both ordered only 55% rightly. HSE06 had the measured type of doping in 24 of 26 cases, and the site, shape or spin in 10 of 14, some of them measured on thicker crystals, and two hosts' ionisation energies missed by 3% on average. Before doubtful measurements were set aside those were 25 of 29, 10 of 15 and, for three hosts, 6%. No formation energy was checked against a measurement. In r²SCAN+rVV10, and mostly in Mo and W dichalcogenides, a cell about twice as large moved formation energies and levels by 0.02 eV on average (under 1% of the mean energy or gap), though a shallow carrier's can move by 0.2. In that functional VASP repeated 49 formation energies to 0.02 eV on average (0.7% of their mean size), and 99 levels to under 0.01 eV (0.3% of the gap). In 59 cases from across this kind, a search with three times the starts found an HSE06 state that was over 0.1 eV lower (4% of a typical gap) at 10 of 195 charges, by up to 0.85 eV, though at none in a Mo or W dichalcogenide.", "definitions": "A defect counts as named while its guests stay near their sites and no other atom leaves its own by most of a bond. Other defects of the same atoms, such as swaps, weren't searched in full. Charge transition levels are thermodynamic, between the lowest shapes and spins found at each charge, and include the weakly screened energy of charging a sheet in vacuum. Of the band gaps, only the screened hybrid's and G₀W₀'s have that energy too, so a level just beyond another method's edge (a negative depth) can be inside a free sheet's gap. The screened hybrid's depths can be a few tenths of an eV too large, as its gap is mostly wider than G₀W₀'s and lacks spin–orbit coupling. A substrate or a dielectric would narrow the gap, and make donors and acceptors shallower. A carrier spreads over the cell if its mean weight on the outer half of the atoms is over 60% of that on all. A charge that is only such a carrier isn't counted, and a method that doesn't hold a charge has no value for its levels. A defect that is positive at mid-gap acts as a donor, and one that is negative as an acceptor, while a neutral one may still be a deep trap. There two charges are given where a level lies within 0.1 eV, and a neutral defect's spread carrier counts as given up. The screening length is 2π times the in-plane polarisability. One-electron levels are Kohn–Sham eigenvalues above that method's valence band, aligned by the far atoms with no charge correction. They're among the ten bands on either side of the last filled one, less those that spread over the cell. Without spin or spin–orbit coupling each holds two electrons. HSE06's solid reservoirs have r²SCAN+rVV10's cells, which are scaled to its own minimum unless they hold layers, chains or molecules. In a limit that is rich in one of the host's elements, the monolayer sets the other's, and no further compound is considered. A method in which the monolayer is unstable against its elements has no such limits. Heights count from the bent sheet, and nearest atoms are in Å from the defect's middle, with z along the normal. Moments are Hirshfeld's. A small v is a vacancy.", "notes": ["Zr_P(+1) bends or strains the whole cell, so its energy depends on the cell's size.", "At the charge +2, r²SCAN+rVV10 didn't hold a further hole at the defect.", "In r²SCAN+rVV10 the level to the charge -2 lies well inside the conduction band, and isn't listed.", "In HSE06 the charge -1 is stable over less than 0.15 eV, which is within the method's error."], "host_values": {"lattice_constants_Å": {"HSE06": [3.284, 4.583], "r²SCAN+rVV10": [3.288, 4.587], "rev-vdW-DF2": [3.309, 4.541]}, "bonds_in_HSE06_Å": {"P–P": [2.2, 2.23]}, "band_gap_eV": {"HSE06": 1.6, "screened hybrid": 2.15, "r²SCAN+rVV10": 1.03, "rev-vdW-DF2": 0.78, "r²SCAN+rVV10 with spin–orbit coupling": 1.03, "G₀W₀ from r²SCAN, on HSE06's structure": 2.18}, "valence_band_from_the_vacuum_eV": {"HSE06": -5.46, "screened hybrid": -5.76, "r²SCAN+rVV10": -5.2, "rev-vdW-DF2": -5.16, "r²SCAN+rVV10 with spin–orbit coupling": -5.2}, "static_screening_length_in_r²SCAN+rVV10_Å": 32.4}, "formation_energy_when_neutral_eV": {"from hcp Zr and black P": {"HSE06": -0.01, "r²SCAN+rVV10": -0.07, "rev-vdW-DF2": 0.02}, "with P from the monolayer itself": {"HSE06": 0.0, "r²SCAN+rVV10": 0.02, "rev-vdW-DF2": 0.12}}, "charge_with_the_Fermi_level_at_mid_gap": {"HSE06": "0", "screened hybrid": "0", "r²SCAN+rVV10": "0", "rev-vdW-DF2": "0"}, "charges_stable_within_the_gap": {"HSE06": [1, 0, -1], "screened hybrid": [1, 0, -1]}, "charge_transition_levels": [{"transition": "(+1/0)", "from_the_vacuum_eV": {"HSE06": -5.23, "screened hybrid": -5.25, "r²SCAN+rVV10": -5.2, "rev-vdW-DF2": -5.17, "r²SCAN+rVV10 with spin–orbit coupling": -5.2}, "above_the_valence_band_eV": {"HSE06": 0.23, "screened hybrid": 0.51, "r²SCAN+rVV10": 0.0, "rev-vdW-DF2": -0.01, "r²SCAN+rVV10 with spin–orbit coupling": 0.0}, "below_the_conduction_band_eV": {"HSE06": 1.37, "screened hybrid": 1.64, "r²SCAN+rVV10": 1.04, "rev-vdW-DF2": 0.79, "r²SCAN+rVV10 with spin–orbit coupling": 1.04}}, {"transition": "(0/-1)", "from_the_vacuum_eV": {"HSE06": -4.01, "screened hybrid": -4.04, "r²SCAN+rVV10": -4.08, "rev-vdW-DF2": -4.23, "r²SCAN+rVV10 with spin–orbit coupling": -4.08}, "above_the_valence_band_eV": {"HSE06": 1.45, "screened hybrid": 1.72, "r²SCAN+rVV10": 1.12, "rev-vdW-DF2": 0.93, "r²SCAN+rVV10 with spin–orbit coupling": 1.12}, "below_the_conduction_band_eV": {"HSE06": 0.15, "screened hybrid": 0.43, "r²SCAN+rVV10": -0.08, "rev-vdW-DF2": -0.14, "r²SCAN+rVV10 with spin–orbit coupling": -0.08}}], "agreement_of_the_methods": "HSE06, r²SCAN+rVV10 and rev-vdW-DF2 all put the formation energy from the elements within 0.15 eV of zero. HSE06, screened hybrid, r²SCAN+rVV10 and rev-vdW-DF2 agree on its charge at mid-gap. From the vacuum, the 4 functionals' (+1/0) levels span 0.08 eV, or 5% of HSE06's gap. From the vacuum, the 4 functionals' (0/-1) levels span 0.22 eV, or 14% of HSE06's gap.", "states": [{"charge": 1, "method": "HSE06", "net_spin_μB": 0, "structure": "One Zr lies 0.05 Å inwards and 0.79 Å sideways from a site of P, with 8 P at 2.48, 2.53, 2.65, 2.68, 2.85, 2.98 (×2) and 3.30 Å. The sheet bends by 0.5 Å across the cell.", "Bader_charges_e": ["Zr +1.75"], "one_electron_levels_in_the_gap_eV": {"HSE06": ["1.03: empty, 67% on P, 33% on Zr", "1.34: empty, 72% on P, 28% on Zr", "1.55 (×2): empty, 86% on P, 14% on Zr"], "r²SCAN+rVV10 with spin–orbit coupling": ["0.58 (×2): empty", "0.87 (×2): empty"]}, "charge_correction_eV": 0.63, "nearest_atoms": ["Zr 0.00 0.00 0.51", "P -1.92 1.81 0.75", "P 1.26 2.19 0.49", "P -0.37 -0.20 -1.94", "P 1.19 -2.41 0.54", "P 2.78 0.63 0.41", "P -1.93 -2.27 0.62", "P 1.25 -1.67 -1.62", "P -2.05 -1.61 -1.53", "P -3.68 0.55 0.64"]}, {"charge": 0, "method": "HSE06", "net_spin_μB": 1, "structure": "One Zr lies 0.10 Å inwards and 0.76 Å sideways from a site of P, with 7 P at 2.48, 2.62 (×2), 2.72 (×2) and 3.03 (×2) Å. The sheet bends by 0.4 Å across the cell.", "largest_moments_μB": ["Zr 0.52", "P 0.06", "P 0.06", "P 0.06"], "Bader_charges_e": ["Zr +1.65"], "one_electron_levels_in_the_gap_eV": {"HSE06": ["0.27: up, filled, 61% on P, 39% on Zr", "1.38: down, empty, 79% on P, 21% on Zr"], "r²SCAN+rVV10 with spin–orbit coupling": ["0.23: filled", "0.90: empty"]}, "nearest_atoms": ["Zr 0.00 0.00 0.63", "P 1.66 2.01 0.89", "P -1.66 2.01 0.89", "P 0.00 -0.10 -1.85", "P 1.51 -2.26 0.72", "P -1.51 -2.26 0.72", "P 1.64 -1.52 -1.41", "P -1.65 -1.52 -1.40", "P 3.35 0.68 0.74", "P -3.35 0.68 0.75"]}, {"charge": -1, "method": "HSE06", "net_spin_μB": 0, "structure": "One Zr lies 0.17 Å inwards and 0.77 Å sideways from a site of P, with 7 P at 2.49, 2.60 (×2), 2.64 (×2) and 2.95 (×2) Å. The sheet bends by 0.4 Å across the cell.", "Bader_charges_e": ["Zr +1.63"], "one_electron_levels_in_the_gap_eV": {"HSE06": ["0.77: filled, 75% on P, 25% on Zr"], "r²SCAN+rVV10 with spin–orbit coupling": ["0.61 (×2): filled"]}, "charge_correction_eV": 0.58, "nearest_atoms": ["Zr 0.00 0.00 0.55", "P 1.69 2.00 0.90", "P -1.69 2.00 0.90", "P 0.00 -0.08 -1.95", "P 1.38 -2.20 0.70", "P -1.38 -2.20 0.70", "P 1.63 -1.49 -1.41", "P -1.63 -1.49 -1.41", "P 3.37 0.68 0.72", "P -3.37 0.68 0.72"], "next_states_found": [{"higher_by_eV": {"HSE06": 0.25}, "net_spin_μB": 0, "structure": "One P lies 0.73 Å inwards and 0.68 Å sideways from a site of P, with 3 P at 2.18 and 2.21 (×2) Å and 1 Zr at 2.69 Å. One P lies 1.08 Å outwards and 0.74 Å sideways from a site of P, with 2 P at 2.18 and 2.20 Å and 1 Zr at 2.78 Å. One Zr lies 0.99 Å inwards and 1.13 Å sideways from a site of P, with 9 P at 2.69 (×3), 2.71, 2.74, 2.79 (×2), 2.96 and 3.02 Å. Of the host's atoms, these have drawn apart: P–P from 2.23 to 3.57 Å. The sheet bends by 0.3 Å across the cell."}, {"higher_by_eV": {"HSE06": 0.46}, "net_spin_μB": 2, "structure": "One Zr lies 0.27 Å inwards and 0.70 Å sideways from a site of P, with 8 P at 2.48, 2.63, 2.65, 2.70 (×2), 2.94, 3.02 and 3.22 Å. The sheet bends by 0.4 Å across the cell."}]}], "lowest_neutral_shapes_of_the_search": [{"method": "r²SCAN+rVV10, roughly, in the small cell", "above_the_lowest_eV": 0.0, "net_spin_μB": 1, "structure": "One Zr lies 0.13 Å inwards and 0.74 Å sideways from a site of P, with 9 P at 2.49, 2.61 (×2), 2.75 (×2), 3.03 (×2) and 3.38 (×2) Å. The sheet bends by 0.2 Å across the cell."}, {"method": "r²SCAN+rVV10, roughly, in the small cell", "above_the_lowest_eV": 0.55, "net_spin_μB": 1, "structure": "One P lies 0.70 Å inwards and 0.66 Å sideways from a site of P, with 3 P at 2.21 (×2) and 2.22 Å and 1 Zr at 2.65 Å. One P lies 1.09 Å outwards and 0.63 Å sideways from a site of P, with 2 P at 2.20 Å and 1 Zr at 2.75 Å. One Zr lies 0.93 Å inwards and 1.02 Å sideways from a site of P, with 9 P at 2.65, 2.70, 2.75 (×2), 2.78, 2.83 (×2), 2.91 and 2.93 Å. Of the host's atoms, these have drawn apart: P–P from 2.25 to 3.40 Å. The sheet bends by 0.3 Å across the cell."}], "run_times": ["r²SCAN+rVV10 single point in our DFT code (48 atoms): 12 s on 4 vCPUs (AMD EPYC).", "r²SCAN+rVV10 rough relaxations of the search, up to eight in turn, in our DFT code, 18 runs (48 atoms): 41 to 1,333 s each on 4 vCPUs (AMD EPYC 9755).", "relaxations with a learned potential, and not DFT (48 atoms): 7 s on one shared H100.", "r²SCAN+rVV10 single point in our DFT code, 5 runs (144 atoms): 32 to 142 s each on 16 vCPUs (AMD EPYC, AMD EPYC 9755).", "r²SCAN+rVV10 relaxation in our DFT code, 12 runs (144 atoms): 222 to 638 s each on 16 vCPUs (AMD EPYC 9755, Intel Xeon 6975P-C, Intel Xeon Platinum 8488C).", "HSE06 single point in our DFT code (144 atoms): 13 s on one H200.", "HSE06 relaxation in our DFT code, 9 runs (144 atoms): 15 to 31 s each on one H100.", "HSE06 search for a lower electronic state in our DFT code, 3 runs (144 atoms): 28 to 36 s each on one H100.", "r²SCAN+rVV10 search for a lower electronic state in our DFT code, 3 runs (144 atoms): 324 to 437 s each on 16 vCPUs (AMD EPYC 9755).", "screened hybrid single point in our DFT code (144 atoms): 35 s on one H200.", "screened hybrid single point with a search for a lower electronic state in our DFT code, 3 runs (144 atoms): 38 to 83 s each on one H100.", "rev-vdW-DF2 single point in our DFT code (144 atoms): 20 s on 16 vCPUs (AMD EPYC).", "rev-vdW-DF2 relaxation with a search for a lower electronic state in our DFT code, 3 runs (144 atoms): 192 to 306 s each on 16 vCPUs (AMD EPYC 9755).", "r²SCAN+rVV10 spin–orbit single point in our DFT code (144 atoms): 10 s on one H100.", "r²SCAN+rVV10 spin–orbit single point with a search for a lower electronic state in our DFT code, 3 runs (144 atoms): 15 to 25 s each on one H100."]}